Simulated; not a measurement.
{"material": "amorphous Hf₀.₆Y₀.₄O₁.₈ on SiGe₃", "family": "amorphous insulators on silicon, germanium and other cubic channels", "design": {"channel": "SiGe3", "host": "Hf", "guest": "Y", "share": 0.4, "nitrogen": 0}, "what": "one periodic stack of amorphous Hf₀.₆Y₀.₄O₁.₈ and SiGe₃(001), with two interfaces", "formula": "Hf24Y16Ge64O88Si24", "method": "A stack is periodic, with two abrupt interfaces on SiGe₃(001), and has no native oxide, interlayer, hydrogen or fixed charge. The insulator has just enough extra anions to take the electrons of the faces' cut bonds. The channel is an unstrained, ordered cell of eight atoms, and not a random alloy. The insulator was melted and quenched between the faces by the learned potential PET-MAD, with every mass set to 25 u, under restraints that keep the channel whole, its back bonds free of anions, the anions apart and the film unpolarised. Then r²SCAN relaxed it for up to about eight steps at one k-point, with the channel's inner planes held, and lined up the two sides by the potentials at their atoms. The insulator's edges are medians over 6 cells of the glass alone, which PET-MAD quenched and r²SCAN relaxed. They are from PBE0 with 1/ε∞ of exact exchange, in one snapshot of PET-MAD's zero-point and 300 K vibrations. The channel's edges are HSE06's at r²SCAN's lattice, with the valence edge raised as spin–orbit coupling raises r²SCAN's. The code is our DFT code, but for the channel's lattice and spin–orbit shift and the glass's ε∞, which are VASP's.", "check_against_measurements": {"summary": "This method failed its check, against internal photoemission from one group on 12 channels and photoemission from seven groups on silicon. Between channels, a change in the insulator's conduction edge over the channel's valence edge was 0.68 eV off (root mean square), where 0.5 was allowed and predicting no change gives 0.70. A change of insulator was 0.69 eV off for electrons, against 0.64, and 0.87 for holes, against 0.92. Without silica, both were about twice as far off as predicting no change. Against internal photoemission, the conduction edges of insulators other than silica lay 0.5 eV too low on silicon, on average, and 0.5 eV too high on germanium. Barriers for holes were 0.7 eV too high on average, and Al₂O₃'s and HfO₂'s on silicon 0.9 to 2.3 eV too high. Nine of the alloy channels weren't compared, SiGe among them. The channel's gap, which the barrier for electrons subtracts, is unchecked, as are the density, the permittivity and the bonds.", "properties": {}}, "caveats": ["The potential feels no long-range field, and it sets where the ions near the interface end up, and so the interface's dipole. Melting eight pairs again in r²SCAN moved their mean barriers by up to 0.7 eV, and the standard errors leave that out.", "A stack has a gap if r²SCAN gives it over 0.3 eV at its one k-point. The others are averaged in, and the mean is unsound if they are the majority.", "By our own rule, a cell is partly crystallised if its cations' strongest Bragg peak is over half a perfect crystal's. Glassy ones have 0.15 to 0.4 of it, and some lie between.", "The hybrid's gaps of these glasses can miss those of real films by about 2 eV either way. Silica's is 9.9 eV against a measured 8.9 (Afanas'ev and Stesmans, 2000)."], "this_stack": {"electron_barrier_ev": 2.687, "hole_barrier_ev": 2.716, "r2scan_gap_at_one_k_point_ev": 1.003}, "mean_of_all_stacks": {"electron_barrier_ev": 2.504, "hole_barrier_ev": 2.902, "percent_with_a_gap": 90.0}, "partly_crystallised": false, "strongest_bragg_peak_of_the_cations": 0.221, "mean_atom_of_the_channel_faces": {"bonds_to_insulator_anions": 2.0, "bonds_to_insulator_cations": 0.0, "bonds_along_the_face": 0.0, "share_with_under_four_bonds": 0.0}, "largest_force_left_ev_angstrom": 0.026, "quench_ps": 13.8, "structure_from_learned_potential": {"lattice_angstrom": [[11.229, 0.0, 0.0], [0.0, 11.229, 0.0], [0.0, 0.0, 30.346]], "sites_fractional": [["Ge", 0.9714, 0.9627, 0.4713], ["Ge", 0.2624, 0.2798, 0.4695], ["Ge", 0.0177, 0.5136, 0.4571], ["Ge", 0.2346, 0.7054, 0.4694], ["Ge", 0.509, 0.0178, 0.4518], ["Ge", 0.7298, 0.2071, 0.4635], ["Ge", 0.5067, 0.4567, 0.4682], ["Ge", 0.7375, 0.7827, 0.4553], ["Ge", 0.3589, 0.1352, 0.417], ["Ge", 0.3853, 0.6089, 0.4212], ["Ge", 0.8807, 0.1095, 0.4184], ["Ge", 0.8648, 0.6279, 0.4178], ["Si", 0.1359, 0.3808, 0.4145], ["Si", 0.1268, 0.8632, 0.4245], ["Si", 0.6332, 0.3591, 0.4161], ["Si", 0.622, 0.8904, 0.4047], ["Si", 0.2422, 0.9951, 0.3744], ["Si", 0.2568, 0.5008, 0.3703], ["Si", 0.7563, 0.0056, 0.3668], ["Si", 0.7475, 0.4962, 0.3721], ["Ge", 0.0035, 0.2499, 0.3732], ["Ge", 0.9992, 0.7515, 0.3728], ["Ge", 0.4968, 0.2488, 0.3703], ["Ge", 0.4965, 0.746, 0.3709], ["Ge", 0.1264, 0.1236, 0.3238], ["Ge", 0.3736, 0.3764, 0.3238], ["Ge", 0.1264, 0.6236, 0.3238], ["Ge", 0.3736, 0.8764, 0.3238], ["Ge", 0.6264, 0.1236, 0.3238], ["Ge", 0.8736, 0.3764, 0.3238], ["Ge", 0.6264, 0.6236, 0.3238], ["Ge", 0.8736, 0.8764, 0.3238], ["Ge", 0.0014, 0.9986, 0.2765], ["Ge", 0.2486, 0.2514, 0.2765], ["Ge", 0.0014, 0.4986, 0.2765], ["Ge", 0.2486, 0.7514, 0.2765], ["Ge", 0.5014, 0.9986, 0.2765], ["Ge", 0.7486, 0.2514, 0.2765], ["Ge", 0.5014, 0.4986, 0.2765], ["Ge", 0.7486, 0.7514, 0.2765], ["Ge", 0.3736, 0.1236, 0.2302], ["Ge", 0.3736, 0.6236, 0.2302], ["Ge", 0.8736, 0.1236, 0.2302], ["Ge", 0.8736, 0.6236, 0.2302], ["Si", 0.1264, 0.3764, 0.2302], ["Si", 0.1264, 0.8764, 0.2302], ["Si", 0.6264, 0.3764, 0.2302], ["Si", 0.6264, 0.8764, 0.2302], ["Si", 0.2486, 0.9986, 0.185], ["Si", 0.2486, 0.4986, 0.185], ["Si", 0.7486, 0.9986, 0.185], ["Si", 0.7486, 0.4986, 0.185], ["Ge", 0.0014, 0.2514, 0.185], ["Ge", 0.0014, 0.7514, 0.185], ["Ge", 0.5014, 0.2514, 0.185], ["Ge", 0.5014, 0.7514, 0.185], ["Ge", 0.1264, 0.1236, 0.1388], ["Ge", 0.3736, 0.3764, 0.1388], ["Ge", 0.1264, 0.6236, 0.1388], ["Ge", 0.3736, 0.8764, 0.1388], ["Ge", 0.6264, 0.1236, 0.1388], ["Ge", 0.8736, 0.3764, 0.1388], ["Ge", 0.6264, 0.6236, 0.1388], ["Ge", 0.8736, 0.8764, 0.1388], ["Ge", 0.0027, 0.0024, 0.0907], ["Ge", 0.2487, 0.2486, 0.0917], ["Ge", 0.0034, 0.5016, 0.091], ["Ge", 0.2482, 0.75, 0.0904], ["Ge", 0.5045, 0.0001, 0.0921], ["Ge", 0.7524, 0.247, 0.0913], ["Ge", 0.5049, 0.5022, 0.0895], ["Ge", 0.7495, 0.7487, 0.0902], ["Ge", 0.3766, 0.1224, 0.0468], ["Ge", 0.374, 0.6278, 0.0418], ["Ge", 0.8733, 0.1212, 0.0425], ["Ge", 0.8792, 0.625, 0.0435], ["Si", 0.1304, 0.3777, 0.0464], ["Si", 0.1303, 0.8819, 0.0456], ["Si", 0.6422, 0.3807, 0.0463], ["Si", 0.6366, 0.8878, 0.0458], ["Si", 0.2608, 0.9954, 0.0009], ["Si", 0.2788, 0.4663, 0.0022], ["Si", 0.7751, 0.9795, 0.9949], ["Si", 0.7745, 0.4864, 0.9983], ["Ge", 0.982, 0.2761, 0.0004], ["Ge", 0.9911, 0.7729, 0.9993], ["Ge", 0.5009, 0.2631, 0.0057], ["Ge", 0.4847, 0.7922, 0.0022], ["O", 0.7284, 0.7347, 0.7233], ["Hf", 0.1686, 0.6146, 0.9111], ["O", 0.6429, 0.0752, 0.7765], ["Y", 0.0548, 0.611, 0.7058], ["Y", 0.3308, 0.7705, 0.7501], ["Hf", 0.8718, 0.56, 0.6221], ["Hf", 0.5796, 0.923, 0.8181], ["O", 0.229, 0.594, 0.739], ["O", 0.0353, 0.1475, 0.7375], ["O", 0.7621, 0.7166, 0.6311], ["Y", 0.4924, 0.0616, 0.7255], ["O", 0.5014, 0.3439, 0.6269], ["O", 0.7832, 0.2292, 0.5181], ["O", 0.7473, 0.8643, 0.803], ["O", 0.1325, 0.375, 0.7785], ["Hf", 0.7701, 0.8514, 0.6713], ["Hf", 0.5796, 0.0348, 0.6142], ["Y", 0.3234, 0.909, 0.6401], ["O", 0.4894, 0.0281, 0.88], ["O", 0.3661, 0.9078, 0.9774], ["O", 0.0198, 0.2429, 0.9448], ["O", 0.277, 0.2242, 0.8901], ["O", 0.7063, 0.0083, 0.8664], ["Y", 0.1566, 0.4267, 0.5949], ["O", 0.4545, 0.91, 0.5864], ["O", 0.5427, 0.2248, 0.6957], ["O", 0.0094, 0.6767, 0.6251], ["O", 0.43, 0.5595, 0.7864], ["O", 0.6996, 0.1694, 0.6166], ["O", 0.8108, 0.5008, 0.8696], ["Hf", 0.4654, 0.8029, 0.534], ["O", 0.0745, 0.7054, 0.9575], ["O", 0.0966, 0.7024, 0.8609], ["Hf", 0.935, 0.6361, 0.8479], ["Hf", 0.1926, 0.0417, 0.7349], ["O", 0.15, 0.4956, 0.6599], ["O", 0.3493, 0.9346, 0.7105], ["O", 0.5388, 0.5285, 0.8805], ["O", 0.7998, 0.2384, 0.7031], ["O", 0.833, 0.6036, 0.556], ["O", 0.2927, 0.5149, 0.868], ["Hf", 0.3708, 0.2584, 0.6618], ["Y", 0.1542, 0.8817, 0.8348], ["O", 0.6511, 0.4679, 0.7038], ["Hf", 0.3096, 0.5748, 0.6689], ["O", 0.6272, 0.7609, 0.4974], ["O", 0.8624, 0.2929, 0.7883], ["O", 0.9632, 0.4289, 0.5912], ["Hf", 0.3003, 0.4308, 0.7652], ["Y", 0.813, 0.4182, 0.5397], ["Hf", 0.0575, 0.8398, 0.6409], ["O", 0.529, 0.234, 0.9499], ["O", 0.7082, 0.0523, 0.9569], ["O", 0.3199, 0.7213, 0.9078], ["O", 0.6988, 0.9518, 0.5754], ["O", 0.3808, 0.3756, 0.4895], ["O", 0.118, 0.9952, 0.6771], ["O", 0.5962, 0.4657, 0.5167], ["O", 0.3395, 0.5292, 0.607], ["Y", 0.8149, 0.4434, 0.7437], ["Y", 0.9503, 0.1104, 0.6714], ["O", 0.1979, 0.2363, 0.5192], ["O", 0.217, 0.7457, 0.6669], ["Hf", 0.871, 0.8006, 0.7604], ["O", 0.8461, 0.8651, 0.4895], ["O", 0.5277, 0.7887, 0.865], ["O", 0.4517, 0.659, 0.6987], ["Y", 0.6655, 0.6711, 0.9068], ["O", 0.9839, 0.1576, 0.6036], ["Hf", 0.5856, 0.6256, 0.7421], ["Y", 0.3915, 0.3754, 0.9077], ["Y", 0.1442, 0.1103, 0.57], ["Hf", 0.407, 0.6384, 0.8465], ["O", 0.6149, 0.1068, 0.4811], ["O", 0.5214, 0.2584, 0.865], ["O", 0.1687, 0.8853, 0.7639], ["O", 0.4173, 0.0884, 0.639], ["O", 0.3915, 0.3779, 0.9898], ["O", 0.121, 0.6048, 0.4886], ["Y", 0.7374, 0.7611, 0.5596], ["Y", 0.5297, 0.5009, 0.584], ["O", 0.1813, 0.0718, 0.9674], ["O", 0.0232, 0.5065, 0.8916], ["O", 0.3135, 0.1669, 0.7175], ["O", 0.3131, 0.7721, 0.8221], ["O", 0.618, 0.9508, 0.6696], ["O", 0.5308, 0.7873, 0.7737], ["Hf", 0.0442, 0.2327, 0.7979], ["O", 0.7158, 0.4438, 0.6108], ["O", 0.0187, 0.9921, 0.8847], ["O", 0.9596, 0.7869, 0.7012], ["O", 0.8732, 0.3917, 0.9748], ["O", 0.351, 0.4124, 0.7021], ["O", 0.9451, 0.4149, 0.491], ["O", 0.9201, 0.6214, 0.7782], ["O", 0.6773, 0.5252, 0.7877], ["Hf", 0.8029, 0.1257, 0.7603], ["O", 0.4282, 0.0181, 0.7958], ["O", 0.5558, 0.6896, 0.5738], ["O", 0.2329, 0.4837, 0.9526], ["O", 0.8733, 0.8783, 0.9801], ["O", 0.8372, 0.9758, 0.7223], ["O", 0.9, 0.9367, 0.6339], ["O", 0.7025, 0.5614, 0.9629], ["Hf", 0.3678, 0.1514, 0.8357], ["O", 0.9973, 0.0297, 0.5233], ["Y", 0.8357, 0.0894, 0.5651], ["Hf", 0.9181, 0.3594, 0.9003], ["Hf", 0.6598, 0.3212, 0.6611], ["O", 0.7581, 0.2705, 0.8904], ["O", 0.1883, 0.113, 0.8089], ["Hf", 0.6306, 0.1418, 0.9035], ["O", 0.3739, 0.2968, 0.7996], ["O", 0.903, 0.507, 0.6859], ["O", 0.3134, 0.7254, 0.5195], ["O", 0.0252, 0.2516, 0.8649], ["O", 0.2315, 0.2571, 0.6179], ["O", 0.831, 0.7528, 0.8805], ["O", 0.1667, 0.9238, 0.597], ["Hf", 0.404, 0.8796, 0.9073], ["Hf", 0.1309, 0.1211, 0.9057], ["O", 0.5415, 0.7881, 0.9482], ["Y", 0.6549, 0.4036, 0.8434], ["Hf", 0.8662, 0.9381, 0.8538], ["O", 0.9076, 0.0691, 0.8095], ["O", 0.9672, 0.8263, 0.815], ["O", 0.2609, 0.9801, 0.8872], ["O", 0.4375, 0.9364, 0.4924]]}, "structure_after_r2scan": {"lattice_angstrom": [[11.229, 0.0, 0.0], [0.0, 11.229, 0.0], [0.0, 0.0, 30.346]], "sites_fractional": [["Ge", 0.9669, 0.9649, 0.4694], ["Ge", 0.2566, 0.2787, 0.4674], ["Ge", 0.0123, 0.5154, 0.456], ["Ge", 0.2297, 0.7079, 0.4664], ["Ge", 0.5078, 0.0192, 0.4504], ["Ge", 0.7276, 0.2109, 0.4608], ["Ge", 0.4994, 0.4569, 0.4661], ["Ge", 0.735, 0.7838, 0.4543], ["Ge", 0.3567, 0.1346, 0.4163], ["Ge", 0.3818, 0.6107, 0.4204], ["Ge", 0.8782, 0.1114, 0.4172], ["Ge", 0.8605, 0.6292, 0.4175], ["Si", 0.1311, 0.3828, 0.414], ["Si", 0.1237, 0.8659, 0.424], ["Si", 0.6299, 0.3627, 0.4152], ["Si", 0.6202, 0.8908, 0.4043], ["Si", 0.2416, 0.9954, 0.3732], ["Si", 0.2553, 0.4996, 0.3695], ["Si", 0.7552, 0.0049, 0.3661], ["Si", 0.7467, 0.4968, 0.371], ["Ge", 0.003, 0.2501, 0.372], ["Ge", 0.9979, 0.7516, 0.3724], ["Ge", 0.4961, 0.2481, 0.3697], ["Ge", 0.496, 0.7454, 0.37], ["Ge", 0.1264, 0.1236, 0.3238], ["Ge", 0.3736, 0.3764, 0.3238], ["Ge", 0.1264, 0.6236, 0.3238], ["Ge", 0.3736, 0.8764, 0.3238], ["Ge", 0.6264, 0.1236, 0.3238], ["Ge", 0.8736, 0.3764, 0.3238], ["Ge", 0.6264, 0.6236, 0.3238], ["Ge", 0.8736, 0.8764, 0.3238], ["Ge", 0.0014, 0.9986, 0.2765], ["Ge", 0.2486, 0.2514, 0.2765], ["Ge", 0.0014, 0.4986, 0.2765], ["Ge", 0.2486, 0.7514, 0.2765], ["Ge", 0.5014, 0.9986, 0.2765], ["Ge", 0.7486, 0.2514, 0.2765], ["Ge", 0.5014, 0.4986, 0.2765], ["Ge", 0.7486, 0.7514, 0.2765], ["Ge", 0.3736, 0.1236, 0.2302], ["Ge", 0.3736, 0.6236, 0.2302], ["Ge", 0.8736, 0.1236, 0.2302], ["Ge", 0.8736, 0.6236, 0.2302], ["Si", 0.1264, 0.3764, 0.2302], ["Si", 0.1264, 0.8764, 0.2302], ["Si", 0.6264, 0.3764, 0.2302], ["Si", 0.6264, 0.8764, 0.2302], ["Si", 0.2486, 0.9986, 0.185], ["Si", 0.2486, 0.4986, 0.185], ["Si", 0.7486, 0.9986, 0.185], ["Si", 0.7486, 0.4986, 0.185], ["Ge", 0.0014, 0.2514, 0.185], ["Ge", 0.0014, 0.7514, 0.185], ["Ge", 0.5014, 0.2514, 0.185], ["Ge", 0.5014, 0.7514, 0.185], ["Ge", 0.1264, 0.1236, 0.1388], ["Ge", 0.3736, 0.3764, 0.1388], ["Ge", 0.1264, 0.6236, 0.1388], ["Ge", 0.3736, 0.8764, 0.1388], ["Ge", 0.6264, 0.1236, 0.1388], ["Ge", 0.8736, 0.3764, 0.1388], ["Ge", 0.6264, 0.6236, 0.1388], ["Ge", 0.8736, 0.8764, 0.1388], ["Ge", 0.0007, 0.0034, 0.0909], ["Ge", 0.247, 0.2492, 0.092], ["Ge", 0.0011, 0.5029, 0.0912], ["Ge", 0.2464, 0.7504, 0.0907], ["Ge", 0.5021, 0.0014, 0.0922], ["Ge", 0.7503, 0.2481, 0.0915], ["Ge", 0.5026, 0.5032, 0.0896], ["Ge", 0.7474, 0.749, 0.0904], ["Ge", 0.3714, 0.1212, 0.046], ["Ge", 0.3693, 0.6271, 0.041], ["Ge", 0.869, 0.1205, 0.0421], ["Ge", 0.8744, 0.6241, 0.0429], ["Si", 0.1262, 0.3769, 0.0461], ["Si", 0.1249, 0.8797, 0.0457], ["Si", 0.6363, 0.3787, 0.0457], ["Si", 0.6315, 0.8862, 0.0456], ["Si", 0.2539, 0.9928, 0.0009], ["Si", 0.2737, 0.4658, 0.0019], ["Si", 0.7684, 0.978, 0.9948], ["Si", 0.7684, 0.484, 0.998], ["Ge", 0.9783, 0.2744, 0.0002], ["Ge", 0.9854, 0.7727, 0.999], ["Ge", 0.4939, 0.2623, 0.0052], ["Ge", 0.4791, 0.7908, 0.002], ["O", 0.7136, 0.7282, 0.7232], ["Hf", 0.1561, 0.6105, 0.9102], ["O", 0.6286, 0.0693, 0.7751], ["Y", 0.0417, 0.6088, 0.7043], ["Y", 0.3168, 0.7659, 0.7488], ["Hf", 0.8554, 0.5569, 0.622], ["Hf", 0.5663, 0.9181, 0.8169], ["O", 0.2156, 0.5885, 0.7374], ["O", 0.0185, 0.1444, 0.7365], ["O", 0.7455, 0.7123, 0.6307], ["Y", 0.4774, 0.0569, 0.7244], ["O", 0.487, 0.3401, 0.6249], ["O", 0.7791, 0.2312, 0.5157], ["O", 0.7341, 0.8604, 0.8021], ["O", 0.1179, 0.3694, 0.7775], ["Hf", 0.7548, 0.846, 0.6717], ["Hf", 0.5653, 0.0308, 0.6124], ["Y", 0.3089, 0.904, 0.6387], ["O", 0.4767, 0.0238, 0.8791], ["O", 0.3585, 0.9047, 0.9772], ["O", 0.012, 0.2384, 0.9446], ["O", 0.2647, 0.2205, 0.8889], ["O", 0.6939, 0.0039, 0.8656], ["Y", 0.1414, 0.4259, 0.5941], ["O", 0.4416, 0.9024, 0.5861], ["O", 0.5272, 0.2189, 0.6933], ["O", 0.9937, 0.6734, 0.6254], ["O", 0.4149, 0.5549, 0.7853], ["O", 0.6865, 0.1651, 0.615], ["O", 0.8006, 0.4944, 0.8679], ["Hf", 0.46, 0.8031, 0.5322], ["O", 0.0635, 0.7069, 0.9554], ["O", 0.0865, 0.6942, 0.8587], ["Hf", 0.923, 0.6304, 0.8473], ["Hf", 0.1764, 0.0378, 0.7343], ["O", 0.1358, 0.4917, 0.6589], ["O", 0.3341, 0.9306, 0.7091], ["O", 0.527, 0.5241, 0.8793], ["O", 0.7843, 0.2358, 0.7021], ["O", 0.8245, 0.604, 0.555], ["O", 0.2804, 0.51, 0.8674], ["Hf", 0.356, 0.2533, 0.6597], ["Y", 0.1417, 0.8753, 0.8339], ["O", 0.6366, 0.4639, 0.7017], ["Hf", 0.2958, 0.5699, 0.668], ["O", 0.6246, 0.7592, 0.4957], ["O", 0.8474, 0.288, 0.7876], ["O", 0.9482, 0.4266, 0.5909], ["Hf", 0.2857, 0.4251, 0.764], ["Y", 0.805, 0.4191, 0.5383], ["Hf", 0.0417, 0.838, 0.6403], ["O", 0.519, 0.2291, 0.9494], ["O", 0.7004, 0.0476, 0.9561], ["O", 0.3063, 0.719, 0.9061], ["O", 0.6802, 0.9523, 0.5706], ["O", 0.3748, 0.3741, 0.487], ["O", 0.0992, 0.9902, 0.677], ["O", 0.5875, 0.4655, 0.5147], ["O", 0.3255, 0.5267, 0.6057], ["Y", 0.8002, 0.4373, 0.7423], ["Y", 0.9327, 0.1068, 0.6702], ["O", 0.193, 0.2286, 0.5162], ["O", 0.2022, 0.7408, 0.6658], ["Hf", 0.8571, 0.7928, 0.7603], ["O", 0.8441, 0.8663, 0.4871], ["O", 0.5147, 0.7839, 0.8641], ["O", 0.438, 0.6533, 0.6977], ["Y", 0.6537, 0.6658, 0.9058], ["O", 0.969, 0.1522, 0.6022], ["Hf", 0.5706, 0.6189, 0.7413], ["Y", 0.3798, 0.371, 0.9067], ["Y", 0.1318, 0.1094, 0.569], ["Hf", 0.3942, 0.6339, 0.8456], ["O", 0.6132, 0.1113, 0.4778], ["O", 0.509, 0.253, 0.8639], ["O", 0.1546, 0.8805, 0.7629], ["O", 0.4014, 0.0849, 0.6355], ["O", 0.385, 0.377, 0.9885], ["O", 0.1158, 0.6092, 0.4856], ["Y", 0.7277, 0.7597, 0.5597], ["Y", 0.5162, 0.4976, 0.582], ["O", 0.1748, 0.0663, 0.9664], ["O", 0.0109, 0.502, 0.8922], ["O", 0.2974, 0.1608, 0.7147], ["O", 0.3006, 0.7666, 0.8206], ["O", 0.6041, 0.9461, 0.6675], ["O", 0.5166, 0.7827, 0.7728], ["Hf", 0.0294, 0.2274, 0.7972], ["O", 0.7018, 0.4408, 0.609], ["O", 0.0064, 0.9877, 0.8838], ["O", 0.9436, 0.7848, 0.7009], ["O", 0.8677, 0.3884, 0.9751], ["O", 0.3353, 0.4061, 0.7009], ["O", 0.9444, 0.4177, 0.4916], ["O", 0.904, 0.616, 0.778], ["O", 0.6612, 0.5157, 0.7862], ["Hf", 0.7887, 0.1208, 0.7594], ["O", 0.414, 0.0129, 0.7947], ["O", 0.5471, 0.685, 0.571], ["O", 0.225, 0.4843, 0.9527], ["O", 0.8671, 0.8775, 0.9798], ["O", 0.821, 0.9736, 0.7206], ["O", 0.8819, 0.9304, 0.6319], ["O", 0.6982, 0.5556, 0.9612], ["Hf", 0.3553, 0.146, 0.835], ["O", 0.9885, 0.0313, 0.5214], ["Y", 0.8216, 0.0878, 0.5627], ["Hf", 0.9073, 0.3539, 0.9005], ["Hf", 0.6445, 0.3166, 0.6594], ["O", 0.7467, 0.2654, 0.8904], ["O", 0.1742, 0.1085, 0.8071], ["Hf", 0.6196, 0.1367, 0.9029], ["O", 0.3597, 0.29, 0.7978], ["O", 0.8888, 0.5056, 0.6853], ["O", 0.3077, 0.73, 0.5164], ["O", 0.0116, 0.2463, 0.8644], ["O", 0.2167, 0.2559, 0.6158], ["O", 0.8183, 0.747, 0.8794], ["O", 0.1509, 0.9224, 0.5966], ["Hf", 0.3927, 0.8754, 0.9068], ["Hf", 0.1204, 0.1153, 0.9049], ["O", 0.531, 0.7822, 0.9475], ["Y", 0.6444, 0.397, 0.8426], ["Hf", 0.854, 0.9336, 0.853], ["O", 0.8934, 0.0633, 0.8083], ["O", 0.9542, 0.8211, 0.8145], ["O", 0.2493, 0.9767, 0.8855], ["O", 0.44, 0.9414, 0.4928]]}, "definitions": "The barrier for holes is the channel's valence edge less the insulator's, and that for electrons is the insulator's conduction edge less the channel's. By our own rule, the glass's valence edge passes over one filled level for every 20 anions, which in oxides usually puts it 0.2 to 0.7 eV under the highest, and with nitrogen can put it further. Its conduction edge passes over up to as many empty levels that are spread over fewer than ten atoms.", "run_times": ["r²SCAN and HSE06 on the channel's crystal in our DFT code (8 atoms): 227 s on 16 vCPUs (AMD EPYC).", "melt, quench and vibrations of the glass with PET-MAD, 6 runs (98 atoms): 840 to 2,574 s each on 4 vCPUs (AMD EPYC, Intel Xeon).", "r²SCAN relaxation of the glass in our DFT code, 6 runs (98 atoms): 110 to 1,325 s each on 16 vCPUs (AMD EPYC, Intel Xeon).", "levels of the glass in our DFT code, once with HSE06 and twice with dielectric-dependent PBE0, 6 runs (98 atoms): 412 to 1,794 s each on 16 vCPUs (AMD EPYC, Intel Xeon).", "melt and quench of the insulator on the channel with PET-MAD, 10 runs (216 atoms): 558 to 993 s each on 16 vCPUs (AMD EPYC, Intel Xeon).", "r²SCAN relaxation of the stack in our DFT code, 10 runs (216 atoms): 238 to 813 s each on 16 vCPUs (AMD EPYC, Intel Xeon)."]}